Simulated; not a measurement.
{"formula": "FrNbBr6", "space_group": "C2/c", "property": "electric field gradients and quadrupole couplings", "method": {"name": "r²SCAN+rVV10", "program": "dft", "known_error": "In our tests on 74 crystals, 83 quadrupole couplings of various elements lay typically 10% from the measured ones, and within 25% four times in five, though small ones can be far off."}, "notes": ["The gradients are for atoms at rest. Vzz is the tensor's principal value of largest size. A coupling is the size of eQVzz/h, for the isotope's tabulated quadrupole moment Q (Stone, IAEA, INDC(NDS)-0833, 2021). A site's number counts its element's sites in the structure's order.", "We haven't compared a gradient at Fr with measurement, so the known error doesn't cover it.", "The values leave out spin–orbit coupling.", "The remaining notes are on the crystal's structure and ground state.", "Nearly all the compounds of Fr from which the hull is built are copies of like elements' compounds, so a missing competing phase is likelier than usual.", "The gap of a halide in r²SCAN+rVV10 is typically 25 to 35% too narrow, by our tests.", "With spin–orbit coupling a gap in r²SCAN+rVV10 is usually too narrow, so it needn't be nearer the real one than the gap without."], "values": {"sites": {"Fr": {"Vzz_1e21_V_per_m2": -1.12, "asymmetry": 0.53}, "Nb": {"Vzz_1e21_V_per_m2": -0.55, "asymmetry": 0.7, "isotope": "93Nb", "quadrupole_coupling_size_MHz": 4.25, "highest_NQR_line_MHz": 0.679}, "Br1": {"Vzz_1e21_V_per_m2": 18.6, "asymmetry": 0.06, "Vzz_axis": "towards a neighbouring Nb", "isotope": "79Br", "quadrupole_coupling_size_MHz": 139, "highest_NQR_line_MHz": 69.4}, "Br2": {"Vzz_1e21_V_per_m2": 16.8, "asymmetry": 0.08, "Vzz_axis": "towards a neighbouring Nb", "isotope": "79Br", "quadrupole_coupling_size_MHz": 126, "highest_NQR_line_MHz": 62.9}, "Br3": {"Vzz_1e21_V_per_m2": 17.7, "asymmetry": 0.17, "Vzz_axis": "towards a neighbouring Nb", "isotope": "79Br", "quadrupole_coupling_size_MHz": 132, "highest_NQR_line_MHz": 66.5}}}, "structure": {"cell": {"a": 12.74, "b": 6.59, "c": 12.885, "beta": 101.39}, "sites": [["Fr", "4e", 0, 0.0996, 0.25], ["Nb", "4c", 0.25, 0.25, 0], ["Br", "8f", 0.0769, 0.3973, 0.8969], ["Br", "8f", 0.1505, 0.0643, 0.5377], ["Br", "8f", 0.2141, 0.4157, 0.1668]], "relaxed_in": "r²SCAN+rVV10", "starting_structure": "a guess, made by putting other elements into another crystal's structure, with its cell estimated from like compounds, by learned potentials and a fit to DFT's volumes"}, "ground_state": {"method": "r²SCAN+rVV10", "program": "dft", "energy_above_hull_meV_per_atom": 0, "magnetic_order": "none"}, "notes_on_the_results": {"notes": ["By Löwdin's projections, Br1's p orbital along the axis of Vzz holds 1.67 electrons, and the two across it 1.83 each on average; Br2's p orbital along the axis of Vzz holds 1.67 electrons, and the two across it 1.82 each on average; Br3's p orbital along the axis of Vzz holds 1.67 electrons, and the two across it 1.83 each on average. These counts move charge from anions to cations, so they compare only between sites with like neighbours, and to about 0.03 electron. In our tests an imbalance of under 0.2 electron followed the gradient poorly."]}, "run_times": {"this_property": ["r²SCAN+rVV10 single point with electric field gradients (16 atoms, 72 k-points): 24 s on 16 vCPUs (Intel Xeon).", "r²SCAN+rVV10 single point (16 atoms, 72 k-points): 32 s on 16 vCPUs (Intel Xeon).", "Together these used 15 vCPU-minutes."]}}